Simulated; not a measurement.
{"formula": "TiRhAu", "space_group": "Cmcm", "property": "Mössbauer parameters", "of": {"nucleus": "197Au"}, "method": {"name": "r²SCAN", "program": "dft", "known_error": "Those of linear gold(I) were 11 to 38% too small, and those of square-planar gold(III) up to 1.9 mm/s off, most of all where the measured one is near zero."}, "notes": ["Spin–orbit coupling is left out, which can move the gradients at and beside Au. In our tests it moved some heavy elements' by next to nothing, and Bi's in Bi₂Se₃ by over half.", "Where the asymmetry is near 1, the signs and Vzz's axis say little.", "The line was fitted to shifts from −1.47 to +2.45 mm/s, so one outside that range may be further off."], "values": {"sites": {"Au": {"isomer_shift_mm_per_s": null, "quadrupole_splitting_mm_per_s": 1.45, "Vzz_1e21_V_per_m2": 12.3, "asymmetry": 0.83, "Vzz_axis": "along a"}}}, "structure": {"cell": {"a": 3.835, "b": 11.97, "c": 4.112}, "sites": [["Ti", "4c", 0, 0.1126, 0.25], ["Rh", "4c", 0, 0.7488, 0.25], ["Au", "4c", 0, 0.4223, 0.25]], "relaxed_in": "r²SCAN", "starting_structure": "a calculated one from the Alexandria database"}, "ground_state": {"method": "r²SCAN", "program": "dft", "energy_above_hull_meV_per_atom": 42, "magnetic_order": "none"}, "notes_on_the_results": {"notes": ["The parameters are for atoms at rest. Velocities are for the γ ray of 77.3 keV. The splitting has the sign of eQVzz, for the ground level's tabulated quadrupole moment Q of +547 mb (Stone, IAEA, INDC(NDS)-0833, 2021).", "At Au the isomer shift comes out as +3.74 mm/s.", "By Löwdin's projections in the DFT code, Au's d orbitals hold 9.60 electrons, and dxy + dx²−y² − (dxz + dyz)/2 − dz² is 0.00, with z along the axis of Vzz. These counts move charge from anions to cations, so they compare only between sites with like neighbours, and to about 0.03 electron. A positive imbalance makes Vzz more positive, but uneven p orbitals, which aren't counted, often outweigh it.", "The isomer shift is against a source in Pt, from the density at the nucleus by a straight line that is fitted to the measured shifts of 12 sites. It misses those by nearly a fifth of their range, so the shift isn't given as a value."]}, "run_times": {"this_property": ["r²SCAN single point with electric field gradients (6 atoms, 4,200 k-points): 54 s on 4 vCPUs (Intel Xeon).", "r²SCAN single point with electric field gradients on a coarser k-mesh as a check (6 atoms, 1,944 k-points): 81 s on 4 vCPUs (Intel Xeon).", "r²SCAN single point (6 atoms, 900 k-points): 44 s on 4 vCPUs (Intel Xeon).", "Together these used 12 vCPU-minutes."]}}